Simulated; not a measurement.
{"formula": "C14H19BO4", "space_group": "P2_1", "property": "spin–orbit splittings at the band edges", "method": {"name": "r²SCAN with spin–orbit coupling", "program": "dft", "known_error": "In our tests on 11 semiconductors with no atom heavier than tellurium, r²SCAN's split-off energies were typically 5% under the measured ones (in Carrier and Wei, arXiv:cond-mat/0403409), while its gaps are usually too narrow, and its spin splittings have had only one test against measurement (Sakano et al., arXiv:1205.3005)."}, "notes": ["The bands, and so the gap, were made self-consistent with spin–orbit coupling, with no atom moved.", "Coordinates of k are in the reciprocal axes of the conventional cell.", "The remaining notes are on the crystal's structure and ground state.", "In a crystal of molecules, the gap in r²SCAN+rVV10 was typically 35 to 45% narrower than by G₀W₀ in our tests."], "structure": {"cell": {"a": 10.224, "b": 6.11, "c": 11.585, "beta": 113}, "sites": [["C", "2a", 0.0164, 0, 0.1835], ["C", "2a", 0.0173, 0.7111, 0.6346], ["C", "2a", 0.0234, 0.2604, 0.823], ["C", "2a", 0.0841, 0.0974, 0.3187], ["C", "2a", 0.108, 0.6349, 0.9033], ["C", "2a", 0.1749, 0.9312, 0.4141], ["C", "2a", 0.3434, 0.2874, 0.1843], ["C", "2a", 0.3964, 0.546, 0.5661], ["C", "2a", 0.3948, 0.2565, 0.6984], ["C", "2a", 0.4035, 0.176, 0.1115], ["C", "2a", 0.4078, 0.4804, 0.244], ["C", "2a", 0.4079, 0.9405, 0.8356], ["C", "2a", 0.4686, 0.0577, 0.7656], ["C", "2a", 0.4729, 0.7515, 0.8983], ["H", "2a", 0.0424, 0.2718, 0.4603], ["H", "2a", 0.0685, 0.6574, 0.227], ["H", "2a", 0.0694, 0.2081, 0.9208], ["H", "2a", 0.0696, 0.8498, 0.6938], ["H", "2a", 0.0815, 0.8085, 0.8997], ["H", "2a", 0.1023, 0.2374, 0.7821], ["H", "2a", 0.0986, 0.5971, 0.6322], ["H", "2a", 0.1098, 0.8021, 0.4294], ["H", "2a", 0.1377, 0.579, 0.9997], ["H", "2a", 0.199, 0.6136, 0.8774], ["H", "2a", 0.2317, 0.0137, 0.5033], ["H", "2a", 0.2524, 0.8567, 0.3826], ["H", "2a", 0.3017, 0.4941, 0.4867], ["H", "2a", 0.3103, 1.0007, 0.8402], ["H", "2a", 0.3543, 0.0255, 0.0647], ["H", "2a", 0.3624, 0.5696, 0.3002], ["H", "2a", 0.3679, 0.6595, 0.6249], ["H", "2a", 0.427, 0.6613, 0.9537], ["H", "2a", 0.4734, 0.6196, 0.5343], ["B", "2a", 0.2161, 0.1907, 0.2082], ["O", "2a", 0.132, 0.0251, 0.1394], ["O", "2a", 0.1827, 0.2601, 0.3058], ["O", "2a", 0.2814, 0.3209, 0.6961], ["O", "2a", 0.466, 0.3567, 0.6378]], "relaxed_in": "r²SCAN+rVV10", "starting_structure": "a measured one from the Crystallography Open Database"}, "values": {"r²SCAN_gap_without_the_coupling_eV": 4.09, "r²SCAN_gap_with_the_coupling_eV": 4.09, "valence_top_at": "near k = (0.5, 0.42, −0.5)", "conduction_bottom_at": "near k = (0, 0.42, 0.5)", "valence_spin_splitting_meV": 1, "conduction_spin_splitting_meV": 0}, "ground_state": {"method": "r²SCAN+rVV10", "program": "dft", "energy_above_hull_meV_per_atom": 155, "magnetic_order": "none"}, "notes_on_the_results": {"notes": ["Without the coupling, neither edge is a threefold level that lies clear of the other bands, so no split-off energy is given.", "Spins at the valence edge: the band's two branches lie within 1 meV of each other. The edge lies 0.086 Å⁻¹ from the zone-boundary point k = (0.5, 0.5, −0.5), where time reversal makes them meet, and 7.3 meV higher than the band there. That is more than the splitting, so the edge has been moved by something else, and no linear coefficient describes it.", "Spins at the conduction edge: the band's two branches lie within 1 meV of each other. The edge lies 0.086 Å⁻¹ from the zone-boundary point k = (0, 0.5, 0.5), where time reversal makes them meet, and 8.6 meV lower than the band there. That is more than the splitting, so the edge has been moved by something else, and no linear coefficient describes it."]}, "run_times": {"this_property": ["r²SCAN single point, 2 runs (76 atoms): 13 s (16 k-points) and 41 s (60 k-points) on 16 vCPUs (Intel Xeon).", "r²SCAN single point with band energies, 3 runs (76 atoms, 16 k-points): from 37 s (bands at 30 k-points) to 58 s (bands at 48 k-points) on 16 vCPUs (Intel Xeon), summing to 2.5 min.", "r²SCAN+SOC single point with band energies (76 atoms, 16 k-points, with a search for the band edges over many further k-points): 3.6 min on 16 vCPUs (Intel Xeon).", "Together these used 1.9 vCPU-hours."]}}